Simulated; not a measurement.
{"material": "amorphous C₆₄Si₁₇H₁₄N₅ at 2.744 g/cm³", "nominal_atomic_percent": {"C": 64.0, "H": 14.0, "N": 5.0, "Si": 17.0}, "how_its_cells_were_made": "Learned potentials (NEPs) cooled 6 melts of about 112 atoms (starting temperature 4000 K) at 8.8 to 35 K/ps, at the stated density. Of several coolings of each, the amorphous one of lowest energy was annealed by the learned potential PET-MAD. The amorphous ones were 3 from NEP89. VASP, in r²SCAN+rVV10 without spin, then relaxed each glass's atoms at 0 K. Springs hindered gas molecules from forming while it was hot. The density is an input. So fast a quench leaves far more dangling bonds than a real film has, and the composition may really crystallise or unmix.", "cell": "Number 3 of 3. One cell's values scatter about the glass's.", "atoms_in_the_cell": {"C": 72, "H": 16, "N": 6, "Si": 19}, "structure": {"method": "A learned potential's quench, last relaxed in r²SCAN+rVV10 by our DFT code.", "cubic_cell_side_angstrom": 9.679, "positions_angstrom": {"C": [[5.37, 5.08, 5.73], [2.86, 1.97, 0.04], [2.1, 1.03, 2.25], [9.27, 5.57, 9.47], [4.1, 8.45, 3.66], [5.49, 5.06, 4.28], [7.23, 4.31, 0.37], [8.88, 9.14, 8.01], [1.49, 9.49, 2.3], [7.08, 7.57, 7.55], [4.15, 4.78, 6.34], [9.18, 8.0, 1.64], [3.75, 5.58, 1.26], [2.31, 7.46, 8.09], [7.3, 1.48, 6.86], [1.88, 1.71, 6.24], [3.66, 3.99, 8.7], [5.12, 5.52, 0.7], [2.73, 5.96, 3.4], [7.89, 7.95, 1.1], [9.65, 4.23, 8.81], [9.14, 0.89, 1.41], [0.12, 9.31, 1.9], [7.2, 1.86, 0.44], [7.83, 0.67, 0.8], [3.53, 6.52, 2.37], [2.72, 2.27, 5.07], [3.78, 3.13, 0.24], [2.84, 5.37, 5.81], [5.19, 3.04, 0.35], [0.72, 1.12, 8.82], [9.27, 6.3, 3.62], [6.53, 5.08, 6.66], [5.81, 1.82, 0.28], [5.04, 0.62, 0.32], [7.9, 5.55, 0.37], [3.56, 0.59, 9.57], [6.98, 0.17, 6.7], [0.12, 6.65, 6.56], [5.71, 9.16, 0.73], [1.37, 4.24, 8.25], [7.24, 6.71, 0.78], [9.35, 3.13, 0.23], [5.81, 6.69, 0.8], [5.97, 9.49, 5.73], [6.32, 6.03, 3.49], [7.91, 3.08, 0.35], [9.27, 0.79, 8.03], [7.13, 9.17, 0.89], [4.67, 0.08, 6.24], [3.56, 8.27, 7.64], [4.96, 7.92, 1.07], [6.36, 2.57, 6.79], [0.35, 1.77, 0.46], [2.51, 5.56, 0.44], [0.16, 6.89, 2.35], [0.15, 3.79, 5.55], [7.66, 8.87, 7.42], [4.98, 2.41, 7.18], [8.65, 1.8, 7.26], [1.73, 2.02, 1.18], [7.09, 3.76, 6.77], [3.46, 0.17, 8.11], [4.43, 1.02, 7.22], [2.22, 4.65, 3.23], [4.22, 3.73, 7.47], [2.71, 6.61, 4.75], [3.58, 7.88, 4.84], [2.51, 4.78, 9.02], [3.61, 8.7, 6.11], [5.83, 4.28, 0.53], [4.17, 7.71, 2.42]], "H": [[3.03, 9.55, 0.51], [9.28, 6.38, 8.74], [2.4, 7.29, 9.16], [7.22, 7.15, 8.54], [5.65, 6.74, 3.05], [3.71, 2.54, 5.47], [4.48, 5.07, 3.89], [5.97, 8.4, 5.55], [6.14, 5.39, 7.65], [6.79, 5.51, 2.65], [4.47, 7.75, 7.97], [7.5, 4.21, 4.41], [4.14, 7.84, 0.35], [1.95, 8.67, 2.83], [6.03, 7.52, 7.29], [1.26, 0.21, 9.1]], "N": [[9.24, 3.4, 2.92], [4.33, 2.78, 2.94], [7.61, 8.76, 3.78], [6.89, 1.83, 3.51], [9.39, 1.06, 4.34], [4.61, 0.11, 3.56]], "Si": [[8.92, 4.53, 4.15], [8.58, 1.87, 3.03], [1.69, 5.81, 7.19], [6.32, 0.26, 3.99], [9.33, 9.1, 3.89], [5.9, 3.28, 3.38], [3.37, 3.86, 1.95], [7.88, 6.45, 6.35], [3.43, 1.42, 3.48], [2.12, 0.01, 6.73], [0.15, 1.96, 5.69], [7.64, 7.05, 4.19], [8.84, 3.67, 7.19], [1.93, 2.39, 8.04], [0.85, 5.82, 1.14], [0.73, 3.69, 1.74], [0.65, 8.14, 7.52], [1.93, 3.96, 4.9], [0.71, 7.18, 4.83]]}}, "density": {"method": "It's an input.", "g_per_cm3": 2.74}, "pressure": {"method": "The static pressure at that density, in r²SCAN+rVV10 by our DFT code.", "known_error": "It was within 1.5 GPa of VASP's in 19 films. It depends on the quench, and isn't a prediction of a deposited film's stress.", "caution": "Some of these results are doubtful; see the notes after them.", "gpa": 10.0, "notes_on_the_results": {"caution": ["At this density the quenched network is strongly compressed, so the values below aren't those of a film that is free of stress."]}}, "thermal_conductivity": {"method": "Calculated by the harmonic theory of Allen and Feldman, in r²SCAN+rVV10 without spin, by our plane-wave PAW DFT code. That relaxed the cell's atoms again at its volume, to 0.003 eV/Å, and found its force constants by perturbation theory, at 500 eV and the k-point (¼, ¼, ¼). They were interpolated to 4×4×4 wavevectors. The long-ranged forces of the Born charges are left out in this cell, where the filled and empty levels at that k-point, which may be a defect's, lie within 0.5 eV, and the levels there are smeared by 0.05 eV. A mode's diffusivity sums its couplings to the others by the heat flux, and we gave that sum's delta function a Gaussian's standard deviation of 2.3 meV, which is four spacings of the lower half of the modes. The modes have Bose–Einstein statistics, and the structure is frozen at every temperature. Anharmonicity, the long free paths of sound waves, any electrons' heat and a film's interfaces are left out.", "known_error": "It failed its check, and can read far too low. For 17 films of silicon nitride, silicon and carbon at room temperature, it gave a median 0.7 of the measured value, and 0.4 to 1.0 for eight in ten. It told them apart no better than one constant does. Hydrogenated silicon came out at a third of the measured value, and a bulk diamond-like carbon at under a tenth. Three carbon films read 0.8 to 1.5 at room temperature, and 0.4 to 0.9 at 100 K.", "cautions": ["Some of these results are doubtful; see the notes after them."], "at_300_k_w_per_m_k": 1.42, "along_x_y_and_z_at_300_k_w_per_m_k": [1.45, 1.88, 0.935], "by_temperature_w_per_m_k": {"100 K": 0.45, "150 K": 0.76, "200 K": 1.03, "250 K": 1.25, "300 K": 1.42, "400 K": 1.67, "500 K": 1.83, "600 K": 1.94}, "notes_on_the_results": {"cautions": ["In this cell, halving or doubling the Gaussian changes the value at 100 K by 23%."]}}, "notes_on_the_results": {"remarks": ["3 of the 6 melts ended with crystallites or stacked layers, and are left out."]}, "run_times": ["r²SCAN+rVV10 relaxation, perturbation theory and Allen–Feldman sums in our DFT code (113 atoms): 443 s on 16 vCPUs (AMD EPYC)."]}